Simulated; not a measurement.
{"series": "A molecule breaks one of a surface atom's bonds (the proton's relay: none; the surface: Si(110), with one F on each top Si atom; the site: 1; the bond: to *Si (a back bond); the atom's end groups: F; the atom's bonds to the solid: 3)", "what_changes": "the etchant", "about": "These values are gathered from the members' own records, and the series may have further members that aren't given here. A pair of members is compared in the methods that have both. The methods disagree on it if two put it in opposite orders, each by more than any stated margin, and it's otherwise too close to tell if one is within that margin. Signs are counted likewise. A percentage is null where the mean size is within the margin. Agreement between methods doesn't show that they're right.", "quantities": [{"quantity": "the reaction energy, in eV", "methods_and_checks": [{"for": ["F₂"], "about": "Plane-wave PAW DFT on slabs in VASP 6.6.1, with no zero-point terms. A learned potential proposed the structures, r²SCAN+rVV10 converged them, and any other method is a single point on those. Where 17 saddles from the same search were set against experiments, mostly for small molecules on silicon and metals, r²SCAN+rVV10's energy from the gas was off by 0.38 eV on average (70% of their mean size), and too low in 16. Against seven measured activation energies of eliminations from silanes, halodisilanes and germanes in the gas, r²SCAN+rVV10 with zero-point terms was off by 0.18 eV on average (8%), and missed our mark on the changes between like reactions (0.28 eV off, or about 100% of their mean size). On those molecules ωB97M-V (7%) and CCSD(T) (5%) met our marks. The highest step of one atom's removal didn't predict the measured activation energies of eight whole etches of Si and SiO₂, and missed our mark. Three of those, all by halogens or their atoms, had a stage for which no path to a stable product was found, and the other five were off by 0.8 eV on average (about 80%). These checks, and any counts of repeated searches, are from calculations in our DFT code, another code. The quickest 26 of 28 steps that were searched afresh in both codes had the same sort of outcome, though in one a search found only a part of the path. Their r²SCAN+rVV10 barriers and other energies differed by a mean 0.018 eV (under 2%), and by at most 0.05 eV but for two reaction energies (0.13 and 0.28 eV), whose searches probably found different products. The other 2 weren't compared. RPBE has no dispersion term, so can put a state that dispersion binds, as it does a large adsorbed molecule, far too high. The methods' agreement is therefore also counted without it."}, {"for": ["HF"], "about": "Plane-wave PAW DFT on slabs in VASP 6.6.1, with no zero-point terms. A learned potential proposed the structures, r²SCAN+rVV10 converged them, and any other method is a single point on those. Where 17 saddles from the same search were set against experiments, mostly for small molecules on silicon and metals, r²SCAN+rVV10's energy from the gas was off by 0.38 eV on average (70% of their mean size), and too low in 16. Against seven measured activation energies of eliminations from silanes, halodisilanes and germanes in the gas, r²SCAN+rVV10 with zero-point terms was off by 0.18 eV on average (8%), and missed our mark on the changes between like reactions (0.28 eV off, or about 100% of their mean size). On those molecules ωB97M-V (7%) and CCSD(T) (5%) met our marks. The highest step of one atom's removal didn't predict the measured activation energies of eight whole etches of Si and SiO₂, and missed our mark. Three of those, all by halogens or their atoms, had a stage for which no path to a stable product was found, and the other five were off by 0.8 eV on average (about 80%). These checks, and any counts of repeated searches, are from calculations in our DFT code, another code. The quickest 26 of 28 steps that were searched afresh in both codes had the same sort of outcome, though in one a search found only a part of the path. Their r²SCAN+rVV10 barriers and other energies differed by a mean 0.018 eV (under 2%), and by at most 0.05 eV but for two reaction energies (0.13 and 0.28 eV), whose searches probably found different products. The other 2 weren't compared. RPBE has no dispersion term, so can put a state that dispersion binds, as it does a large adsorbed molecule, far too high. The methods' agreement is therefore also counted without it. A value “on a cluster” is a hybrid's on the slab, corrected to the named method on a cluster that is cut from it, and so isn't independent of that hybrid's."}], "members": [{"member": "F₂", "note": "Its own record lists a doubt. A search for the etchant's first reaction there has a record of its own. In the surface after the step F86 lies 2.1 Å under Si49, where it may not get directly from the gas.", "r²SCAN+rVV10": -7.43, "HSE06-D3(BJ)": -7.04, "rev-vdW-DF2": -7.0, "RPBE": -6.44}, {"member": "HF", "r²SCAN+rVV10": -0.88, "CCSD(T) on a cluster": -0.73, "HSE06-D3(BJ)": -0.57, "rev-vdW-DF2": -0.73, "RPBE": -0.4, "ωB97M-V on a cluster": -0.8}], "agreement": {"margin": 0.03, "all methods but RPBE and CCSD(T) on a cluster and ωB97M-V on a cluster": {"on_each_member's_sign": {"agree": 2, "disagree": 0}, "on_each_pair's_order": {"agree": 1, "disagree": 0}}, "all methods": {"on_each_member's_sign": {"agree": 2, "disagree": 0}, "on_each_pair's_order": {"agree": 1, "disagree": 0}}, "HSE06-D3(BJ) against r²SCAN+rVV10": {"on_each_member's_sign": {"agree": 2, "disagree": 0}, "on_each_pair's_order": {"agree": 1, "disagree": 0}, "mean_difference": 0.35, "mean_absolute_difference_as_percent_of_the_mean_size": 8.4, "mean_absolute_difference_in_changes_between_members_as_percent_of_their_mean_size": 1.2}, "rev-vdW-DF2 against r²SCAN+rVV10": {"on_each_member's_sign": {"agree": 2, "disagree": 0}, "on_each_pair's_order": {"agree": 1, "disagree": 0}, "mean_difference": 0.29, "mean_absolute_difference_as_percent_of_the_mean_size": 7.0, "mean_absolute_difference_in_changes_between_members_as_percent_of_their_mean_size": 4.3}, "RPBE against r²SCAN+rVV10": {"on_each_member's_sign": {"agree": 2, "disagree": 0}, "on_each_pair's_order": {"agree": 1, "disagree": 0}, "mean_difference": 0.735, "mean_absolute_difference_as_percent_of_the_mean_size": 17.7, "mean_absolute_difference_in_changes_between_members_as_percent_of_their_mean_size": 7.8}}}]}